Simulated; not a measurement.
{"formula": "Zr6Ru7Al16", "space_group": "Fm-3m", "property": "orbital make-up of the electronic states", "method": {"name": "r²SCAN, with Löwdin's projections of the states", "program": "our DFT code", "known_error": "In our tests on 61 crystals, our DFT code and VASP agreed within 0.05 eV on a centre and 1 point on a share nine times in ten, but another choice of orbitals often changes a share by 10 to 60% of itself, and typically moves a centre by 0.1 eV, or by 0.3 for an early metal's d and 0.7 for a metal's p."}, "notes": ["Our DFT code projects the states on free atoms' orbitals, made orthogonal by Löwdin's method, and our own script averages over energy, so counts and shares are approximate.", "A shell's centre is the mean energy of the middle 80% of its filled states, over all its element's atoms, and its marks are the means around their 10% and 90% points. Its count includes its share of the bonds, so a formally empty shell has one too.", "Energies are from the Fermi level, and states are counted down to −12 eV, or −17 for Zr 4d and Al 3p. A shell may have gaps between its marks, so its centre is a mean and needn't be a level. Weight in a distant band can pull a mark far out, and the centre too.", "Densities of states are of both spins, and are converged to about 5%, except beside narrow peaks and in dips. Those at the Fermi level are averaged over about 0.1 eV, so beside a steep edge they take in its tail.", "The rest of the states lies in shells that aren't named, such as most elements' outer s, or in no orbital, as between the atoms. Most metals' empty p shells aren't projected on, so their neighbours' counts and shares take in part of that weight."], "caution": "The crystal's structure or ground state is in some doubt; see the notes after the results.", "values": {"filled_shells": {"Zr 4d": {"electrons_per_atom": 3.0, "centre_eV": -1.98, "lower_mark_eV": -5.1, "upper_mark_eV": -0.3}, "Ru 4d": {"electrons_per_atom": 7.6, "centre_eV": -2.51, "lower_mark_eV": -4.7, "upper_mark_eV": -0.9}, "Al 3p": {"electrons_per_atom": 2.1, "centre_eV": -3.55, "lower_mark_eV": -7.4, "upper_mark_eV": -0.8}}, "states_at_the_fermi_level_per_eV_per_atom": 0.53, "mean_states_per_eV_per_atom_in_ranges_from_the_fermi_level": {"−1.5 to 0 eV": 0.66, "−0.3 to 0 eV": 0.55, "0 to 0.3 eV": 0.6, "0 to 1.5 eV": 0.44}, "shares_at_the_fermi_level_percent": {"Zr 4d": 39, "Ru 4d": 29, "Al 3p": 24, "the rest": 8}, "states_at_the_fermi_level_per_eV_per_atom_of_its_element": {"Zr 4d": 1.01, "Ru 4d": 0.63, "Al 3p": 0.23}}, "structure": {"cell": {"a": 12.293}, "sites": [["Zr", "24e", 0.2943, 0, 0], ["Ru", "4a", 0, 0, 0], ["Ru", "24d", 0, 0.25, 0.25], ["Al", "32f", 0.1194, 0.1194, 0.1194], ["Al", "32f", 0.3353, 0.3353, 0.3353]], "relaxed_in": "r²SCAN", "starting_structure": "a calculated one from the Materials Project"}, "ground_state": {"method": "r²SCAN", "program": "our DFT code", "energy_above_hull_meV_per_atom": 23, "magnetic_order": "antiferromagnetic"}, "notes_on_the_results": {"notes": ["Within 1.5 eV of the Fermi level the density of states, per eV and atom and averaged over about 0.1 eV, is highest (0.97) at −1.20 eV. Within 1.5 eV of the Fermi level it is lowest (0.18) at +1.25 eV.", "The remaining notes are on the crystal's structure and ground state.", "Only some starts reach its moments, and DFT often gives such a metal moments that the real one lacks, so this one's may not be real.", "In its magnetic order, a distortion strains the crystal by up to 0.4% and shifts atoms by up to 0.03 Å, which is averaged out in the structure that is given."]}, "run_times": {"this_property": ["Our DFT code, r²SCAN single point with density of states (58 atoms, 48 k-points, 384-point k-mesh for the density of states, spin-polarised): 4.6 min on 16 vCPUs (AMD EPYC)."]}}